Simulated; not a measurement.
{"series": "WOI3* → WOI2* + I*, on the clean faces of conductors", "what_changes": "the face", "about": "These values are gathered from the members' own records, and the series may have further members that aren't given here. A pair of members is compared in the methods that have both. The methods disagree on it if two put it in opposite orders, each by more than any stated margin, and it's otherwise too close to tell if one is within that margin. Signs are counted likewise. A percentage is null where the mean size is within the margin. Agreement between methods doesn't show that they're right.", "quantities": [{"quantity": "the reaction's energy, in eV", "methods_and_checks": ["Plane-wave PAW DFT. rev-vdW-DF2 made the structures and vibrations, from starts that learned potentials proposed, and r²SCAN+rVV10, optB88-vdW and RPBE are single points on those structures. optB88-vdW is close kin to rev-vdW-DF2, so their agreement shows little, and RPBE has no dispersion, so it binds large fragments too weakly. A star marks what is adsorbed. Each fragment is alone in its cell on a clean face, where a film that grows is crowded and rough. Energies are electronic, with no zero-point energy unless they say so. Against 9 binding energies of H, O and small molecules on Ru, Rh and Ir, derived from measurements, the mean absolute error was 0.33 eV (29% of the mean size) in rev-vdW-DF2, 0.49 (43%) in r²SCAN+rVV10, 0.33 (29%) in optB88-vdW and 0.29 (25%) in RPBE. In rev-vdW-DF2, all of them were too strong. RPBE's error is mostly that of NH₃ and two alkanes, which it binds too weakly or not at all. In rev-vdW-DF2, 7 differences between them of over 0.2 eV (0.61 on average) were 25% off, and 100% had the right sign. So rev-vdW-DF2 missed our pass mark (0.2 eV and 25%, with differences under 50% off and 85% right in sign). Trends between faces are barely tested. No measured case had a halogen, a precursor or a large ligand, or was on Mo or a compound. In all 26 whole reactions that were checked against tabulated enthalpies (of metal halides, carbonyls and RuO₄), all four methods put the way from the gaseous precursor to the film too far uphill, by a mean 1.6 to 1.9 eV a molecule (47% to 57% of the mean size). Their spread doesn't show this error, and how it's shared among the steps is unknown."], "members": [{"member": "W(110)", "rev-vdW-DF2": -0.5, "r²SCAN+rVV10": -0.48, "optB88-vdW": -0.53, "RPBE": -0.7}, {"member": "tetragonal WSi₂(112)", "note": "WOI3* moves distant atoms of the slab by up to 0.57 Å, so its energy may include a change of the face itself. WOI2* moves an atom of the slab by 0.93 Å, so it doesn't simply lie on the face as that was cut.", "rev-vdW-DF2": -0.63, "r²SCAN+rVV10": -0.64, "optB88-vdW": -0.68, "RPBE": -0.88}], "agreement": {"margin": 0.05, "all methods but RPBE": {"on_each_member's_sign": {"agree": 2, "disagree": 0}, "on_each_pair's_order": {"agree": 1, "disagree": 0}}, "all methods": {"on_each_member's_sign": {"agree": 2, "disagree": 0}, "on_each_pair's_order": {"agree": 1, "disagree": 0}}, "r²SCAN+rVV10 against rev-vdW-DF2": {"on_each_member's_sign": {"agree": 2, "disagree": 0}, "on_each_pair's_order": {"agree": 1, "disagree": 0}, "mean_difference": 0.005, "mean_absolute_difference_as_percent_of_the_mean_size": 2.7, "mean_absolute_difference_in_changes_between_members_as_percent_of_their_mean_size": 23.1}, "optB88-vdW against rev-vdW-DF2": {"on_each_member's_sign": {"agree": 2, "disagree": 0}, "on_each_pair's_order": {"agree": 1, "disagree": 0}, "mean_difference": -0.04, "mean_absolute_difference_as_percent_of_the_mean_size": 7.1, "mean_absolute_difference_in_changes_between_members_as_percent_of_their_mean_size": 15.4}, "RPBE against rev-vdW-DF2": {"on_each_member's_sign": {"agree": 2, "disagree": 0}, "on_each_pair's_order": {"agree": 1, "disagree": 0}, "mean_difference": -0.225, "mean_absolute_difference_as_percent_of_the_mean_size": 39.8, "mean_absolute_difference_in_changes_between_members_as_percent_of_their_mean_size": 38.5}}}, {"quantity": "the barrier, as the rise from the reactants to the highest of them, the top and the products, in eV", "methods_and_checks": ["Plane-wave PAW DFT. rev-vdW-DF2 made the structures and vibrations, from starts that learned potentials proposed, and r²SCAN+rVV10, optB88-vdW and RPBE are single points on those structures. optB88-vdW is close kin to rev-vdW-DF2, so their agreement shows little, and RPBE has no dispersion, so it binds large fragments too weakly. A star marks what is adsorbed. Each fragment is alone in its cell on a clean face, where a film that grows is crowded and rough. Energies are electronic, with no zero-point energy unless they say so. Against 15 barriers of small molecules on Ru, Rh, Ir and NiAl, derived from measurements (three are those of functionals that match molecular beams, one of them RPBE), the mean absolute error was 0.41 eV (46% of the mean size) in rev-vdW-DF2, 0.50 (55%) in r²SCAN+rVV10, 0.35 (39%) in optB88-vdW and 0.16 (18%) in RPBE. On average rev-vdW-DF2 put the 7 from the gas 0.56 eV (77%) too low, the 5 splittings on the surface 0.29 eV (31%) too low and the 3 recombinations 0.28 eV (22%) too high. In rev-vdW-DF2, 29 differences between them of over 0.2 eV (0.87 on average) were 58% off, and 86% had the right sign. So rev-vdW-DF2 missed our pass mark (0.2 eV and 25%, with differences under 50% off and 85% right in sign). RPBE met it. Trends between faces are barely tested. No measured case had a halogen, a precursor or a large ligand, or was on Mo or a silicide. In all 26 whole reactions that were checked against tabulated enthalpies (of metal halides, carbonyls and RuO₄), all four methods put the way from the gaseous precursor to the film too far uphill, by a mean 1.6 to 1.9 eV a molecule (47% to 57% of the mean size). Their spread doesn't show this error, and how it's shared among the steps is unknown."]}]}